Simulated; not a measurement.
{"formula": "MgS2O7", "space_group": "P-1", "property": "point defect", "of": {"defect": "Cu on Mg's site", "site": ["Mg", "1a", 0, 0, 0]}, "method": {"name": "r²SCAN supercell at one k-point, searched from several starting structures in PBEsol, corrected for its size, and set against HSE06's band edges", "program": "VASP 6.6.1, with our DFT code for the band edges and the permittivity, and pydefect 0.10.1 for the correction", "known_error": "Twenty-nine levels of Ti to Cu, nearly all in tetrahedral semiconductors, were 0.2 eV from measured ones on average, but both in gaps of over 3.5 eV were 0.8 too high; formation energies were 0.5 eV off for Schottky and Frenkel pairs, nearly all in halides, and a like calculation of neutral oxygen vacancies was 0.8 eV off."}, "notes": ["Each charge's spin was chosen at a k-point that splits degenerate levels, and in PBEsol unless another came close there, so a higher one may be the true one. Only the nearest neighbours are listed, so longer bonds may be left out.", "The remaining notes are on the crystal's structure and ground state.", "The gap in r²SCAN is typically 20 to 30% too narrow, by our tests."], "caution": "Some of these results are doubtful; see the notes after them.", "values": {"stable_charges": null, "transition_levels": null, "formation_energy_with_fermi_level_at_valence_band_top_eV": null, "formation_energy_with_fermi_level_in_mid_gap_eV": null}, "structure": {"cell": {"a": 4.912, "b": 6.978, "c": 8.241, "alpha": 92.39, "beta": 94.72, "gamma": 105.92}, "sites": [["Mg", "1a", 0, 0, 0], ["Mg", "1h", 0.5, 0.5, 0.5], ["S", "2i", 0.0032, 0.6427, 0.2661], ["S", "2i", 0.3689, 0.7506, 0.811], ["O", "2i", 0.0885, 0.8072, 0.1643], ["O", "2i", 0.1597, 0.3208, 0.6034], ["O", "2i", 0.159, 0.8596, 0.8199], ["O", "2i", 0.2175, 0.5245, 0.8624], ["O", "2i", 0.2308, 0.5571, 0.3155], ["O", "2i", 0.3969, 0.1894, 0.0633], ["O", "2i", 0.4464, 0.7294, 0.6469]], "relaxed_in": "r²SCAN", "starting_structure": "a calculated one from the Materials Project"}, "ground_state": {"method": "r²SCAN", "program": "our DFT code", "energy_above_hull_meV_per_atom": 0, "magnetic_order": "none"}, "notes_on_the_results": {"notes": ["Charges from +1 to −3 were calculated, in a supercell of 60 atoms whose images lie 9.6 Å apart. There, at one mean-value k-point, away from Γ, VASP relaxed 19 defect structures with PBEsol, and then, with r²SCAN, the best at each charge that the defect held. A relaxation stops, often at its first step in the second functional, once it is predicted to gain under 4 meV more in the first or 8 meV in the second, and that gain is counted. One that runs out of steps may have up to 50 meV left. The size correction (after Kumagai and Oba) uses a static permittivity of 3.8 to 5.1 by axis. Of two sites it is on the one that is lowest at a charge of −1, by 0.12 eV in PBEsol. Its other charges were started only there, and on another site its levels may differ.", "The band edges are HSE06's, by our DFT code, 7.9 eV apart. Aligned by the mean electrostatic potential, HSE06's valence-band top lies 0.87 eV below r²SCAN's, and its conduction-band bottom 0.44 eV above r²SCAN's, whose gap is 6.55 eV with the supercell's settings. Unless it is said below, a deep level stays put while those edges move, so its depth changes by that edge's shift.", "The defect's levels aren't settled, since at a charge of −2 the whole cell rearranged. Started from the same rearrangement, the perfect supercell gains nothing that matters in PBEsol, so the rearrangement is the defect's own, and reaches too far for this cell.", "The study goes on without counting those runs of the defect, so none of the numbers below is settled. As the Fermi level rises through the gap, the defect's charge goes from +1 to 0, then −2, then −3. (+1/0) lies 1.12 eV above the valence-band top and 6.74 eV below the conduction-band bottom. (0/−2) isn't settled: it comes out 3.96 eV above the valence-band top and 3.90 eV below the conduction-band bottom, but would move towards the trapped hole's level by as much as that one is too deep, divided by its change of charge. The crossing (0/−3) doesn't depend on that, and lies 5.07 eV above the valence-band top. (−2/−3) lies 7.27 eV above the valence-band top and 0.59 eV below the conduction-band bottom: its hole traps itself on a single Cu (one with 6 O neighbours). That comes from the closed shell's own orbital, counted from the band edge, which avoids the self-interaction that spreads such a carrier. This level moves with that edge, so HSE06's shift is no part of its depth.", "At a charge of 0, with one unpaired electron and 79% of the atoms' spin on one Cu, it has 6 O at 1.98 to 2.11 Å, where Mg had 6 O at 2.05 Å. At a charge of +1, with two unpaired electrons and 51% of the atoms' spin on one Cu, it has 6 O at 1.99 to 2.04 Å, where Mg had 6 O at 2.05 Å. At a charge of −3, it has 6 O at 1.99 to 2.30 Å, where Mg had 6 O at 2.05 Å (of which 1 O is now 3.29 Å away), and 2 O atoms have moved 1.9 to 2.0 Å off their sites. At a charge of −2 the defect has the trapped hole. 90% of its orbital is on one Cu. The Cu's 6 bonds to O, of 1.99 to 2.30 Å, change by between −0.21 and +0.05 Å.", "Formation energy, not settled: 0.28 eV with the Fermi level in mid-gap (−0.85 eV at the valence-band top and −8.12 eV at the conduction-band bottom), under the conditions of growth that favour the defect most, with chemical potentials, counted from the elements at 0 K, of −0.90 eV for Cu and −6.70 eV for Mg, in equilibrium with solid CuS₂O₇ (structure by analogy). Where the energy is below zero, the defect would form until it had moved the Fermi level.", "At a charge of −1 the defect can capture a hole from the valence-band top, which frees 4.43 eV. Its luminescence isn't settled, since its levels aren't, so these numbers are only for information. The atoms then move, by 2.4 amu^½ Å in mass-weighted distance, and give 0.90 eV to phonons, so the emission peaks at 3.54 eV. Of that relaxation, 0.43 eV is the correction for the cell's size, mostly for the ions' polarisation beyond it. The motion and its forces are only those within the cell. By the forces that set off that motion, the phonons' mean energy is 86 meV, and so the Huang–Rhys factor is 10. That makes the band 0.65 eV wide at half its height in the cold, and 0.68 eV at 300 K. The two states' parabolas cross 3.5 eV up, which is the classical barrier to capture without light. Any error in HSE06's gap passes into these energies. This capture is at the level (0/−1), 4.43 eV above the valence-band top and 3.43 eV below the conduction-band bottom. That isn't among the levels above, since the state at a charge of −1 misses being stable by 0.47 eV where it comes nearest. In that state, it has 6 O at 2.11 to 2.16 Å, where Mg had 6 O at 2.05 Å.", "At a charge of −2 and −3 at least one starting structure didn't settle, or rearranged the whole cell, and is left out. Where Cu has a partly filled d or f shell, its levels are less sure, since r²SCAN misplaces such a shell.", "These further numbers aren't settled. Another state at a charge of −2 isn't counted, since the whole cell rearranged. If it is counted, then by r²SCAN's own states, at +1, 0, −1, −2 and −3, without the trapped one, (−1/−2) lies 3.00 eV below the conduction-band bottom, and (−2/−3) lies 1.96 eV below the conduction-band bottom."]}, "run_times": {"this_property": ["Our DFT code, r²SCAN single point (20 atoms, 40 k-points): 12 s on 4 vCPUs (Intel Xeon 6975P-C).", "Our DFT code, HSE06 single point (20 atoms, 24 k-points): 55 s on 16 vCPUs (Intel Xeon).", "Our DFT code, r²SCAN single point with band energies (20 atoms, 72 k-points, bands at 4 k-points): 14 s on 4 vCPUs (AMD EPYC 9R45).", "Our DFT code, r²SCAN DFPT Γ-point phonons, permittivity and Born charges with their ground state (20 atoms, 40 k-points, further k-points of its own for the field's response): 4 s on one H100 GPU.", "pydefect, finite-size charge corrections, 31 runs: 2 to 3 s each on 4 vCPUs, summing to 66 s.", "Its runs, timed or not, include those on the perfect crystal, and any on an element, but not those behind its hull of competing phases."]}}